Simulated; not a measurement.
{"formula": "GeNb4Te4", "space_group": "Pbam", "property": "electric field gradients and quadrupole couplings", "method": {"name": "r²SCAN+rVV10", "program": "dft", "known_error": "In our tests on 74 crystals, 83 quadrupole couplings of various elements lay typically 10% from the measured ones, and within 25% four times in five, though small ones can be far off."}, "notes": ["The gradients are for atoms at rest. Vzz is the tensor's principal value of largest size. A coupling is the size of eQVzz/h, for the isotope's tabulated quadrupole moment Q (Stone, IAEA, INDC(NDS)-0833, 2021). A site's number counts its element's sites in the structure's order.", "Spin–orbit coupling is left out, which can move the gradients at and beside Te. In our tests it moved some heavy elements' by next to nothing, and Bi's in Bi₂Se₃ by over half.", "At Ge, Te1, Te2, Te3 and Te4, a coarser mesh of k-points may change the gradient by up to a quarter, or by 0.04 × 10²¹ V/m² where it is small."], "caution": "The crystal's structure or ground state is in some doubt; see the notes after the results.", "structure": {"cell": {"a": 10.658, "b": 18.436, "c": 4.879}, "sites": [["Ge", "4e", 0, 0, 0.25], ["Nb", "4g", 0.0636, 0.1224, 0], ["Nb", "4g", 0.2133, 0.9647, 0], ["Nb", "4h", 0.1058, 0.888, 0.5], ["Nb", "4h", 0.1948, 0.0619, 0.5], ["Te", "4g", 0.1768, 0.8126, 0], ["Te", "4g", 0.1705, 0.6037, 0], ["Te", "4h", 0.1031, 0.2069, 0.5], ["Te", "4h", 0.143, 0.4386, 0.5]], "relaxed_in": "r²SCAN+rVV10", "starting_structure": "a guess, made by putting other elements into another crystal's structure, and relaxing or resizing it with learned potentials"}, "values": {"sites": {"Ge": {"Vzz_1e21_V_per_m2": 9.66, "asymmetry": 0.07, "isotope": "73Ge", "quadrupole_coupling_size_MHz": 45.8, "highest_NQR_line_MHz": 7.63}, "Nb1": {"Vzz_1e21_V_per_m2": 9.86, "asymmetry": 0.29, "Vzz_axis": "at 27° to its shortest bond (to Ge)", "isotope": "93Nb", "quadrupole_coupling_size_MHz": 76.3, "highest_NQR_line_MHz": 12.6}, "Nb2": {"Vzz_1e21_V_per_m2": 9.87, "asymmetry": 0.27, "Vzz_axis": "at 27° to its shortest bond (to Ge)", "isotope": "93Nb", "quadrupole_coupling_size_MHz": 76.4, "highest_NQR_line_MHz": 12.7}, "Nb3": {"Vzz_1e21_V_per_m2": 10.0, "asymmetry": 0.24, "Vzz_axis": "at 27° to its shortest bond (to Ge)", "isotope": "93Nb", "quadrupole_coupling_size_MHz": 77.4, "highest_NQR_line_MHz": 12.8}, "Nb4": {"Vzz_1e21_V_per_m2": 9.73, "asymmetry": 0.35, "Vzz_axis": "at 27° to its shortest bond (to Ge)", "isotope": "93Nb", "quadrupole_coupling_size_MHz": 75.3, "highest_NQR_line_MHz": 12.4}, "Te1": {"Vzz_1e21_V_per_m2": -6.74, "asymmetry": 0.44}, "Te2": {"Vzz_1e21_V_per_m2": -5.3, "asymmetry": 0.58}, "Te3": {"Vzz_1e21_V_per_m2": -6.83, "asymmetry": 0.35}, "Te4": {"Vzz_1e21_V_per_m2": -5.35, "asymmetry": 0.62}}}, "ground_state": {"method": "r²SCAN+rVV10", "program": "dft", "energy_above_hull_meV_per_atom": 0, "magnetic_order": "none"}, "notes_on_the_results": {"notes": ["By Löwdin's projections, Nb1's d orbitals hold 4.35 electrons, and dxy + dx²−y² − (dxz + dyz)/2 − dz² is +0.14, with z along the axis of Vzz; Nb2's d orbitals hold 4.35 electrons, and dxy + dx²−y² − (dxz + dyz)/2 − dz² is +0.14, with z along the axis of Vzz; Nb3's d orbitals hold 4.36 electrons, and dxy + dx²−y² − (dxz + dyz)/2 − dz² is +0.13, with z along the axis of Vzz. These counts move charge from anions to cations, so they compare only between sites with like neighbours, and to about 0.03 electron. A positive imbalance makes Vzz more positive, but uneven p orbitals, which aren't counted, often outweigh it.", "The remaining notes are on the crystal's structure and ground state.", "The ground state's bands, in r²SCAN+rVV10, touch or overlap only slightly, and that functional can close a real gap."]}, "run_times": {"this_property": ["r²SCAN+rVV10 single point with electric field gradients, 2 runs (36 atoms): 50 s (60 k-points) and 81 s (112 k-points) on 16 vCPUs (Intel Xeon).", "r²SCAN+rVV10 single point (36 atoms, 96 k-points): 3.0 min on 16 vCPUs (Intel Xeon).", "Together these used 82 vCPU-minutes."]}}